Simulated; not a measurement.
{"series": "Core levels after a step on hydroxylated MgO(111), with 13.1 bridging OH per nm²: MgCp₂ loses one Cp after another, the first as it arrives from the gas", "what_changes": "the number of ligands already lost", "about": "These values are gathered from the members' own records, and the series may have further members that aren't given here. A pair of members is compared in the methods that have both. The methods disagree on it if two put it in opposite orders, each by more than any stated margin, and it's otherwise too close to tell if one is within that margin. Signs are counted likewise. A percentage is null where the mean size is within the margin. Agreement between methods doesn't show that they're right.", "quantities": [{"quantity": "Mg 2p3/2 binding energy from the clean face's vacuum level, in eV", "methods_and_checks": ["Plane-wave PAW DFT in VASP 6.6.1, as the difference of total energies with and without a core hole, corrected on a surface for the hole's periodic images. Each functional takes the same structure, which r²SCAN+rVV10 in our DFT code relaxed, mostly from a learned potential's proposal. Each element's binding energies are tied to one measured line, so the functionals' agreement on their size shows little, and it's their changes between members that test them. The runs have a frozen core, and on our test molecules r²SCAN's 2p shifts of Al, Si, P and S were on average 6 to 7% larger than all-electron PySCF's, by up to 0.6 eV, and some metals' were off by as large a share or more. A small shift whose initial- and final-state parts nearly cancel can be off by a larger one. A member with unlike atoms of an element gives the sort that its note names. Unless the quantity names an element, that atom can be of another element from one member to the next, as the one that binds comes first. Outside metals each face has its own zero, its vacuum level, so a change of binding energy between faces includes that of their potentials, and spectra wouldn't show it as it stands. Members can differ in their site and coverage, and their own records have the known errors."], "members": [{"member": "0", "note": "2p3/2 of Mg in C5H5Mg, bonded to 5 C, and to 3 O of the surface; its sort is unchecked against measurements", "r²SCAN": 52.72, "HSE06": 52.76, "PBEsol": 52.54}, {"member": "1", "note": "2p3/2 of Mg, bonded to 3 O of the surface; its sort is unchecked against measurements", "r²SCAN": 53.22, "HSE06": 53.37, "PBEsol": 53.02}], "agreement": {"margin": 0.1, "all methods": {"on_each_member's_sign": {"agree": 2, "disagree": 0}, "on_each_pair's_order": {"agree": 1, "disagree": 0}}, "HSE06 against r²SCAN": {"on_each_member's_sign": {"agree": 2, "disagree": 0}, "on_each_pair's_order": {"agree": 1, "disagree": 0}, "mean_difference": 0.095, "mean_absolute_difference_as_percent_of_the_mean_size": 0.2, "mean_absolute_difference_in_changes_between_members_as_percent_of_their_mean_size": 22.0}, "PBEsol against r²SCAN": {"on_each_member's_sign": {"agree": 2, "disagree": 0}, "on_each_pair's_order": {"agree": 1, "disagree": 0}, "mean_difference": -0.19, "mean_absolute_difference_as_percent_of_the_mean_size": 0.4, "mean_absolute_difference_in_changes_between_members_as_percent_of_their_mean_size": 4.0}}}, {"quantity": "shift from the substrate's own line, of a surface atom that the species has changed, in eV", "methods_and_checks": ["Plane-wave PAW DFT in VASP 6.6.1, as the difference of total energies with and without a core hole, corrected on a surface for the hole's periodic images. Each functional takes the same structure, which r²SCAN+rVV10 in our DFT code relaxed, mostly from a learned potential's proposal. Each element's binding energies are tied to one measured line, so the functionals' agreement on their size shows little, and it's their changes between members that test them. The runs have a frozen core, and on our test molecules r²SCAN's 2p shifts of Al, Si, P and S were on average 6 to 7% larger than all-electron PySCF's, by up to 0.6 eV, and some metals' were off by as large a share or more. A small shift whose initial- and final-state parts nearly cancel can be off by a larger one. A member with unlike atoms of an element gives the sort that its note names. Unless the quantity names an element, that atom can be of another element from one member to the next, as the one that binds comes first. Outside metals each face has its own zero, its vacuum level, so a change of binding energy between faces includes that of their potentials, and spectra wouldn't show it as it stands. Members can differ in their site and coverage, and their own records have the known errors."], "members": [{"member": "0", "note": "1s of surface O bonded to 3 Mg, and to Mg of the species; its sort is unchecked against measurements", "r²SCAN": -0.98, "HSE06": -0.97, "PBEsol": -0.95}, {"member": "1", "note": "1s of surface O bonded to 3 Mg, and to Mg of the species; its sort is unchecked against measurements", "r²SCAN": -0.57, "HSE06": -0.53, "PBEsol": -0.56}], "agreement": {"margin": 0.1, "all methods": {"on_each_member's_sign": {"agree": 2, "disagree": 0}, "on_each_pair's_order": {"agree": 1, "disagree": 0}}, "HSE06 against r²SCAN": {"on_each_member's_sign": {"agree": 2, "disagree": 0}, "on_each_pair's_order": {"agree": 1, "disagree": 0}, "mean_difference": 0.025, "mean_absolute_difference_as_percent_of_the_mean_size": 3.2, "mean_absolute_difference_in_changes_between_members_as_percent_of_their_mean_size": 7.3}, "PBEsol against r²SCAN": {"on_each_member's_sign": {"agree": 2, "disagree": 0}, "on_each_pair's_order": {"agree": 1, "disagree": 0}, "mean_difference": 0.02, "mean_absolute_difference_as_percent_of_the_mean_size": 2.6, "mean_absolute_difference_in_changes_between_members_as_percent_of_their_mean_size": 4.9}}}]}